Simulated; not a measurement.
{"formula": "ZrVSi2O7", "space_group": "C2", "property": "infrared spectrum", "method": {"name": "r²SCAN+U (U = 1 eV on V), from the harmonic vibrations at Γ and the Born charges, with those charges from Berry phases, and with the electronic permittivity in HSE06", "program": "dft", "known_error": "In our tests of r²SCAN on 200 measured infrared and Raman lines of 41 crystals, half of the frequencies were within 1.6% and nine in ten within 7%, soft ones worst, but no intensity was compared with a measurement; none of those tests was on a magnet."}, "notes": ["In our tests HSE06's electronic permittivity was 5% below the measured one in MnO, and 7 to 25% below PBEsol+U's in four oxides.", "By symmetry, the optical modes are 14A + 16B, seen in both Raman and infrared spectra.", "Only a few kinds of bond are examined in naming a mode's motion, so it may also stretch others.", "The lines are at their harmonic, transverse frequencies. Stability away from Γ wasn't calculated. Intensities are areas, averaged over directions and for a mole of the formula as it's written. A relative one has the largest as 100. Brackets give the direction of the field that is absorbed. Only the main shares of the kinetic energy are given.", "The remaining notes are on the crystal's structure and ground state.", "In our tests on oxides, the gap in r²SCAN with a U missed measured ones by 0.5 eV on average, and was about as often too wide as too narrow.", "r²SCAN+U can choose the wrong magnetic order, or give one to a crystal that really has none."], "caution": "Some of these results are doubtful; see the notes after them.", "structure": {"cell": {"a": 6.561, "b": 8.528, "c": 4.719, "beta": 102.06}, "sites": [["Zr", "2a", 0, 0, 0], ["V", "2a", 0, 0.3752, 0], ["Si", "4c", 0.222, 0.6867, 0.4086], ["O", "2b", 0, 0.6827, 0.5], ["O", "4c", 0.112, 0.1853, 0.2823], ["O", "4c", 0.227, 0.8448, 0.2134], ["O", "4c", 0.2462, 0.5317, 0.2172]], "relaxed_in": "r²SCAN+U (U = 1 eV on V)", "starting_structure": "a calculated one from the Open Quantum Materials Database"}, "values": {"infrared_active_lines": 30, "strongest_line_cm-1": 896, "its_intensity_km_per_mol": 2221, "total_intensity_km_per_mol": 10182, "highest_polar_longitudinal_frequency_cm-1": 1248, "lines": [{"frequency_cm-1": 141, "symmetry": "A (∥ b)", "relative_intensity": 1, "raman_active": true, "kinetic_energy": "O 88%", "motion": "bends Si₂O₇ groups"}, {"frequency_cm-1": 151, "symmetry": "B (⊥ b)", "relative_intensity": 3, "raman_active": true, "kinetic_energy": "O 81%", "motion": "bends Si₂O₇ groups"}, {"frequency_cm-1": 174, "symmetry": "B (⊥ b)", "relative_intensity": 1, "raman_active": true, "kinetic_energy": "V 48%, Zr 29%, O 19%"}, {"frequency_cm-1": 192, "symmetry": "A (∥ b)", "relative_intensity": 4, "raman_active": true, "kinetic_energy": "Zr 33%, O 29%, V 24%"}, {"frequency_cm-1": 194, "symmetry": "B (⊥ b)", "relative_intensity": 0, "raman_active": true, "kinetic_energy": "O 68%, Si 18%", "motion": "turns Si₂O₇ groups"}, {"frequency_cm-1": 225, "symmetry": "B (⊥ b)", "relative_intensity": 0, "raman_active": true, "kinetic_energy": "V 56%, O 24%, Zr 18%"}, {"frequency_cm-1": 237, "symmetry": "A (∥ b)", "relative_intensity": 2, "raman_active": true, "kinetic_energy": "O 94%", "motion": "bends Si₂O₇ groups"}, {"frequency_cm-1": 249, "symmetry": "B (⊥ b)", "relative_intensity": 16, "raman_active": true, "kinetic_energy": "Zr 35%, O 29%, Si 22%"}, {"frequency_cm-1": 305, "symmetry": "A (∥ b)", "relative_intensity": 1, "raman_active": true, "kinetic_energy": "O 52%, V 40%", "motion": "stretches V–O"}, {"frequency_cm-1": 310, "symmetry": "B (⊥ b)", "relative_intensity": 32, "raman_active": true, "kinetic_energy": "O 55%, V 26%"}, {"frequency_cm-1": 358, "symmetry": "A (∥ b)", "relative_intensity": 24, "raman_active": true, "kinetic_energy": "O 63%, Zr 17%"}, {"frequency_cm-1": 368, "symmetry": "B (⊥ b)", "relative_intensity": 13, "raman_active": true, "kinetic_energy": "O 90%", "motion": "bends Si₂O₇ groups"}, {"frequency_cm-1": 383, "symmetry": "A (∥ b)", "relative_intensity": 0, "raman_active": true, "kinetic_energy": "O 93%", "motion": "bends Si₂O₇ groups"}, {"frequency_cm-1": 387, "symmetry": "B (⊥ b)", "relative_intensity": 3, "raman_active": true, "kinetic_energy": "O 69%", "motion": "turns Si₂O₇ groups"}, {"frequency_cm-1": 414, "symmetry": "B (⊥ b)", "relative_intensity": 0, "raman_active": true, "kinetic_energy": "O 96%", "motion": "bends Si₂O₇ groups"}, {"frequency_cm-1": 431, "symmetry": "A (∥ b)", "relative_intensity": 7, "raman_active": true, "kinetic_energy": "O 87%", "motion": "bends Si₂O₇ groups"}, {"frequency_cm-1": 467, "symmetry": "B (⊥ b)", "relative_intensity": 45, "raman_active": true, "kinetic_energy": "O 75%, Si 22%", "motion": "bends Si₂O₇ groups"}, {"frequency_cm-1": 496, "symmetry": "A (∥ b)", "relative_intensity": 3, "raman_active": true, "kinetic_energy": "O 48%, Si 43%", "motion": "bends Si₂O₇ groups"}, {"frequency_cm-1": 499, "symmetry": "B (⊥ b)", "relative_intensity": 1, "raman_active": true, "kinetic_energy": "O 53%, Si 35%", "motion": "bends Si₂O₇ groups"}, {"frequency_cm-1": 506, "symmetry": "A (∥ b)", "relative_intensity": 8, "raman_active": true, "kinetic_energy": "O 78%, Si 21%", "motion": "bends Si₂O₇ groups"}, {"frequency_cm-1": 550, "symmetry": "B (⊥ b)", "relative_intensity": 22, "raman_active": true, "kinetic_energy": "O 72%, Si 21%", "motion": "bends Si₂O₇ groups"}, {"frequency_cm-1": 556, "symmetry": "A (∥ b)", "relative_intensity": 8, "raman_active": true, "kinetic_energy": "O 92%", "motion": "bends Si₂O₇ groups"}, {"frequency_cm-1": 690, "symmetry": "A (∥ b)", "relative_intensity": 0, "raman_active": true, "kinetic_energy": "Si 63%, O 36%", "motion": "stretches Si–O symmetrically"}, {"frequency_cm-1": 848, "symmetry": "B (⊥ b)", "relative_intensity": 25, "raman_active": true, "kinetic_energy": "O 88%", "motion": "stretches Si–O"}, {"frequency_cm-1": 878, "symmetry": "A (∥ b)", "relative_intensity": 85, "raman_active": true, "kinetic_energy": "O 62%, Si 38%", "motion": "stretches Si–O antisymmetrically"}, {"frequency_cm-1": 896, "symmetry": "B (⊥ b)", "relative_intensity": 100, "raman_active": true, "kinetic_energy": "O 62%, Si 38%", "motion": "stretches Si–O antisymmetrically"}, {"frequency_cm-1": 916, "symmetry": "B (⊥ b)", "relative_intensity": 6, "raman_active": true, "kinetic_energy": "O 61%, Si 39%", "motion": "stretches Si–O antisymmetrically"}, {"frequency_cm-1": 924, "symmetry": "A (∥ b)", "relative_intensity": 0, "raman_active": true, "kinetic_energy": "O 65%, Si 35%", "motion": "stretches Si–O antisymmetrically"}, {"frequency_cm-1": 951, "symmetry": "A (∥ b)", "relative_intensity": 0, "raman_active": true, "kinetic_energy": "O 77%, Si 23%", "motion": "stretches Si–O symmetrically"}, {"frequency_cm-1": 1182, "symmetry": "B (⊥ b)", "relative_intensity": 47, "raman_active": true, "kinetic_energy": "O 85%", "motion": "stretches Si–O antisymmetrically"}]}, "ground_state": {"method": "r²SCAN+U", "program": "dft", "energy_above_hull_meV_per_atom": 53, "magnetic_order": "antiferromagnetic"}, "notes_on_the_results": {"notes": ["The second strongest line, at 878 cm⁻¹, is 85% as strong as the strongest, so a small error could make them change places.", "The Born charges, as means over directions and each element's atoms, are 5.03 for Zr, 1.96 for V, 3.70 for Si and −2.05 for O. A line's dipole needn't follow from the mean Born charges, since their principal values run from 1.62 to 2.42 for V and from −3.38 to −1.10 for O."]}, "run_times": {"this_property": ["r²SCAN+U finite-difference Γ-point phonons with their ground state (22 atoms, 60 k-points, spin-polarised): 3.5 min on 16 vCPUs (AMD EPYC).", "r²SCAN+U single point with Berry-phase polarisation, 34 runs (22 atoms, 5×5×5 k-mesh, spin-polarised): 17 to 59 s each on 16 vCPUs, summing to 18 min.", "HSE06 single point (22 atoms, 18 k-points, spin-polarised): 31 s on 16 vCPUs (Intel Xeon).", "HSE06 DFPT permittivity and Born charges with their ground state (22 atoms, 18 k-points, further k-points of its own for the field's response, spin-polarised): 4.8 min on 32 vCPUs (Intel Xeon).", "Together these used 8.3 vCPU-hours."]}}